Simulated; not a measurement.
{"formula": "Si3N4", "space_group": "P6_3/m", "property": "pair of antisites", "of": {"defect": "N and Si on each other's sites", "charge": 0}, "method": {"name": "r²SCAN supercell, relaxed in a fixed cell", "program": "dft", "known_error": "It wasn't checked against measurement; in seven tests a larger cell changed it by up to 0.34 eV, and may change it by more where the two atoms aren't neighbours or leave their sites."}, "notes": ["Two nearby atoms of unlike elements, from among N and Si, were exchanged in a supercell of 126 atoms that repeats every 11.6 Å, and all atoms were relaxed in the fixed cell.", "Only the neutral defect was calculated, though in a crystal with a gap a charged one may cost less.", "An element's sites are numbered in the order in which the structure lists them.", "The remaining notes are on the crystal's structure and ground state.", "The gap in r²SCAN is typically 20 to 30% too narrow, by our tests."], "structure": {"cell": {"a": 7.606, "c": 2.906}, "sites": [["Si", "6h", 0.1754, 0.406, 0.25], ["N", "2c", "1/3", "2/3", 0.25], ["N", "6h", 0.3303, 0.2991, 0.25]], "relaxed_in": "r²SCAN", "starting_structure": "a measured one from the Crystallography Open Database"}, "values": {"energy_to_exchange_two_nearby_atoms_eV": 10.79}, "ground_state": {"method": "r²SCAN", "program": "dft", "energy_above_hull_meV_per_atom": 0, "magnetic_order": "none"}, "notes_on_the_results": {"notes": ["The cheapest pair that stays exchanged is N1–Si (1.73 Å), whose exchange takes 10.79 eV.", "The mean distance to the atoms that were nearest to each site goes from 1.73 to 2.11 Å with Si on N1's site and from 1.73 to 1.82 Å with N on Si's site. The distances that shorten by 0.4 Å or more, to under 3.6 Å, are 1 N–Si from 2.84 to 1.88 Å, 1 Si–Si from 3.38 to 2.66 Å, 1 N–Si from 2.91 to 2.21 Å, 1 N–Si from 2.91 to 2.34 Å, 1 N–Si from 3.05 to 2.52 Å, 1 Si–Si from 3.90 to 3.37 Å and 7 more, which may include new bonds. Besides, 1 N and 1 Si move by 0.8 to 0.9 Å.", "The crystal's gap in r²SCAN is 4.99 eV, and the swap leaves 2.0 electrons in it, about 0.7 eV above the valence band, and 2.0 empty states in it, about 4.0 eV above the valence band, and 2.0 empty states in it, about 4.3 eV above the valence band. Further filled levels lie up to about 0.3 eV above the valence band.", "A learned potential (PET-OMat) gave DFT its first guesses. It also pushed the atoms around this pair to look for other minima, and the lowest that it reached in that way led DFT to the same energy as another starting structure. Also relaxed: N2–Si (3.38 Å), 6.42 eV higher. N2–Si (1.73 Å), N2–Si (3.11 Å) and N2–Si (3.30 Å) don't count, since in that potential one of the two atoms goes back to its own site. The relaxation kept any symmetry that the pair has, which may be all that stops its atoms from going back."]}, "run_times": {"this_property": ["The learned potential PET-OMat, relaxations of a supercell with an antisite pair, 2 runs (126 atoms): 2.0 min (2 defect positions) and 2.5 min (3 defect positions) on 16 vCPUs.", "r²SCAN relaxation in a fixed cell, 5 runs (126 atoms, 9 k-points): from 4.7 min (6 steps) to 9.3 min (7 steps) on 16 vCPUs, summing to 32 min.", "r²SCAN single point, 8 runs (126 atoms): from 46 s (16 k-points) to 5.6 min (9 k-points, spin-polarised) on 16 vCPUs, summing to 25 min.", "r²SCAN single point, 2 runs (14 atoms): 5 s (81 k-points) and 20 s (144 k-points) on 4 vCPUs (Intel Xeon).", "Together these used 16 vCPU-hours.", "Its runs, timed or not, include those on the perfect crystal."]}}